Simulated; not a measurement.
{"formula": "Ba4CaMg3", "space_group": "Pmmm", "property": "Bader charges", "method": {"name": "r²SCAN, with Bader's analysis of the density", "program": "our DFT code", "known_error": "In our tests on over 100 crystals, our DFT code's and VASP's mean charges of an element differed by 0.01 e in the median, and by about 0.3 e at most, in perchlorates, where our DFT code's match a calculation with all the electrons."}, "notes": ["Sites are numbered by element in the order of the structure's list, and are given only where an element's atoms differ by 0.05 e or more.", "A Bader charge is not an oxidation state: in a salt it's usually smaller, and in an alloy it also counts how the atoms share the space.", "Our own script averages the atoms' charges, and gives any maximum of the density on a bond between two like atoms of a non-metal or metalloid to those atoms.", "Electrons between the atoms, as in an electride, count as an atom's unless the density has a maximum there."], "structure": {"cell": {"a": 4.502, "b": 6.3, "c": 12.626}, "sites": [["Ba", "1a", 0, 0, 0], ["Ba", "1c", 0, 0, 0.5], ["Ba", "2r", 0, 0.5, 0.2652], ["Ca", "1f", 0.5, 0.5, 0], ["Mg", "1h", 0.5, 0.5, 0.5], ["Mg", "2s", 0.5, 0, 0.2406]], "relaxed_in": "r²SCAN", "starting_structure": "a calculated one from the Alexandria database"}, "values": {"mean_charges_e": {"Ba": 0.83, "Ca": 0.11, "Mg": -1.15}, "charges_of_unlike_sites_e": {"Ba1": 0.68, "Ba2": 0.94, "Ba3": 0.86, "Mg1": -0.98, "Mg2": -1.24}, "mean_basin_volumes_Å3": {"Ba": 38.8, "Ca": 41.0, "Mg": 53.9}}, "ground_state": {"method": "r²SCAN", "program": "our DFT code", "energy_above_hull_meV_per_atom": 54, "magnetic_order": "none"}, "run_times": {"this_property": ["Our DFT code, r²SCAN single point with Bader charges (8 atoms, 252 k-points): 34 s on 4 vCPUs (AMD EPYC)."]}}